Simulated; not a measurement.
{"formula": "C13H9BF2N2S", "space_group": "Cc", "property": "Bader charges", "method": {"name": "r²SCAN+rVV10, with Bader's analysis of the density", "program": "our DFT code", "known_error": "In our tests on over 100 crystals, our DFT code's and VASP's mean charges of an element differed by 0.01 e in the median, and by about 0.3 e at most, in perchlorates, where our DFT code's match a calculation with all the electrons."}, "notes": ["Sites are numbered by element in the order of the structure's list, and are given only where an element's atoms differ by 0.05 e or more.", "A Bader charge is not an oxidation state: in a salt it's usually smaller, and in an alloy it also counts how the atoms share the space.", "Our own script averages the atoms' charges, and gives any maximum of the density on a bond between two like atoms of a non-metal or metalloid to those atoms."], "caution": "The crystal's structure or ground state is in some doubt; see the notes after the results.", "values": {"mean_charges_e": {"C": 0.09, "H": 0.11, "B": 2.43, "N": -1.54, "S": 0.3, "F": -0.86}, "charges_of_unlike_sites_e": {"C1": 0.02, "C2": -0.25, "C3": 0.47, "C4": -0.02, "C5": -0.04, "C6": 0.41, "C7": 0.45, "C8": 0.03, "C9": 0.4, "C10": -0.29, "C11": -0.04, "C12": 0.03, "C13": -0.05, "H1": 0.11, "H2": 0.1, "H3": 0.13, "H4": 0.09, "H5": 0.09, "H6": 0.13, "H7": 0.13, "H8": 0.07, "H9": 0.12}, "mean_basin_volumes_Å3": {"C": 10.7, "H": 6.2, "B": 1.2, "N": 11.9, "S": 25.4, "F": 17.2}}, "structure": {"cell": {"a": 16.335, "b": 10.049, "c": 7.445, "beta": 110.05}, "sites": [["C", "4a", 0, 0.0235, 0], ["C", "4a", 0.0471, 0.1331, 0.0813], ["C", "4a", 0.13, 0.432, 0.5326], ["C", "4a", 0.1443, 0.4313, 0.0237], ["C", "4a", 0.2274, 0.4057, 0.1511], ["C", "4a", 0.2622, 0.4719, 0.7374], ["C", "4a", 0.3309, 0.0931, 0.9548], ["C", "4a", 0.3433, 0.4393, 0.8741], ["C", "4a", 0.361, 0.3065, 0.9354], ["C", "4a", 0.3891, 0.333, 0.5062], ["C", "4a", 0.4117, 0.117, 0.0972], ["C", "4a", 0.4084, 0.4585, 0.456], ["C", "4a", 0.4308, 0.2509, 0.0861], ["H", "4a", 0.0294, 0.0656, 0.4681], ["H", "4a", 0.0737, 0.3732, 0.4549], ["H", "4a", 0.1167, 0.1469, 0.1273], ["H", "4a", 0.1004, 0.361, 0.9296], ["H", "4a", 0.2608, 0.3113, 0.1765], ["H", "4a", 0.2928, 0.0028, 0.9215], ["H", "4a", 0.3263, 0.2931, 0.4958], ["H", "4a", 0.4501, 0.0447, 0.1982], ["H", "4a", 0.487, 0.3042, 0.1774], ["B", "4a", 0.2122, 0.2232, 0.6964], ["N", "4a", 0.2002, 0.3742, 0.6595], ["N", "4a", 0.3008, 0.2062, 0.858], ["S", "4a", 0.4806, 0.2413, 0.6065], ["F", "4a", 0.1455, 0.1712, 0.7512], ["F", "4a", 0.2128, 0.1591, 0.5294]], "relaxed_in": "r²SCAN+rVV10", "starting_structure": "a measured one from the Crystallography Open Database"}, "ground_state": {"method": "r²SCAN+rVV10", "program": "our DFT code", "energy_above_hull_meV_per_atom": 220, "magnetic_order": "none"}, "notes_on_the_results": {"notes": ["The basins leave out 2% of the cell, where the density is under 0.001 electrons per bohr³.", "The remaining notes are on the crystal's structure and ground state.", "Its volume ends 6% smaller than in the measured structure from which it began. The calculation leaves out thermal and zero-point expansion.", "In our tests on crystals of molecules, so narrow a gap in r²SCAN+rVV10 was typically 25 to 40% narrower than HSE06's, which may itself be too narrow."]}, "run_times": {"this_property": ["Our DFT code, r²SCAN+rVV10 single point with Bader charges (56 atoms, 75 k-points): 65 s on 16 vCPUs (Intel Xeon)."]}}